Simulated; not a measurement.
{"formula": "SrInTaO5", "space_group": "C2/c", "property": "Seebeck coefficient against doping and temperature", "of": {"carriers": "electrons"}, "method": {"name": "Boltzmann equation at a constant relaxation time, on HSE06's bands with spin–orbit coupling, as our own script fitted them to its levels and r²SCAN's", "program": "The DFT code and BoltzTraP2 26.3.1", "known_error": "In our only tests with gaps over 1 eV in r²SCAN, on three oxides and TiCoSb, whose gaps reach 2.2 eV, it fell short of all 14 measured coefficients, typically by a third."}, "notes": ["BoltzTraP2 interpolated the bands from 263 k-points that symmetry leaves distinct, and misses further points near the edges by about 1 meV.", "Each mass is that of one parabolic band with as many electrons and the same conductivity or Seebeck coefficient.", "The values without an axis are for grains of all orientations side by side. In so low a symmetry the axes are the conductivity's principal ones, which are found anew at each doping and temperature.", "While one sign of carrier conducts, the coefficient depends on how the relaxation time changes with energy, and not on its length. The second set of values has scattering in proportion to the density of states, which in doped crystals missed measurements by more, nearly always falling short, and sometimes had the wrong sign.", "The highest power factor is sought among the dopings of 10¹⁷ to 10²¹ per cm³ that give the coefficient the carriers' own sign, and leave the Fermi level within 0.5 eV of the gap.", "Doping only moves the Fermi level in the static crystal's bands, which is crude at 10²¹ per cm³. Phonon drag and polarons are left out, and whether the crystal can be so doped or so heated isn't calculated.", "The remaining notes are on the crystal's structure and ground state.", "In a wide-gap oxide of Ti, V, Nb, Ta, Mo or W, the gap in r²SCAN is typically 0 to 15% below the measured edge of absorption, by our tests."], "caution": "Some of these results are doubtful; see the notes after them.", "values": {"net_doping_per_cm3": [1e+18, 1e+19, 1e+20, 1e+21], "seebeck_coefficient_microvolt_per_K": {"300 K": [-397, -207, -67, null], "600 K": [-489, -294, -122, null], "900 K": [-544, -348, -165, null]}, "seebeck_coefficient_with_scattering_by_density_of_states_microvolt_per_K": {"300 K": [-345, -162, -38, null], "600 K": [-435, -241, -77, null], "900 K": [-486, -290, -111, null]}, "seebeck_coefficient_by_axis_microvolt_per_K": {"best conducting": {"300 K": [-397, -207, -66, null], "600 K": [-489, -294, -122, null], "900 K": [-544, -347, -165, null]}, "second": {"300 K": [-397, -207, -66, null], "600 K": [-489, -293, -122, null], "900 K": [-544, -347, -164, null]}, "third": {"300 K": [-397, -207, -67, null], "600 K": [-489, -294, -123, null], "900 K": [-546, -349, -167, null]}}, "conductivity_over_relaxation_time_1e18_per_ohm_m_s": {"300 K": [0.058, 0.58, 5.3, null], "600 K": [0.055, 0.54, 5.0, null], "900 K": [0.051, 0.51, 4.8, null]}, "conductivity_over_relaxation_time_by_axis_1e18_per_ohm_m_s": {"best conducting": {"300 K": [0.072, 0.72, 6.5, null], "600 K": [0.068, 0.67, 6.2, null], "900 K": [0.063, 0.63, 5.9, null]}, "second": {"300 K": [0.059, 0.59, 5.3, null], "600 K": [0.056, 0.55, 5.1, null], "900 K": [0.052, 0.51, 4.8, null]}, "third": {"300 K": [0.044, 0.43, 3.9, null], "600 K": [0.041, 0.41, 3.8, null], "900 K": [0.038, 0.38, 3.6, null]}}, "fermi_level_above_the_conduction_band_bottom_eV": {"300 K": [-0.05, 0.02, 0.15, null], "600 K": [-0.17, -0.04, 0.14, null], "900 K": [-0.3, -0.12, 0.11, null]}, "conductivity_mass_in_electron_masses": {"300 K": [0.48, 0.49, 0.54, null], "600 K": [0.51, 0.52, 0.56, null], "900 K": [0.55, 0.56, 0.59, null]}, "seebeck_mass_in_electron_masses": {"300 K": [0.47, 0.47, 0.49, null], "600 K": [0.48, 0.48, 0.5, null], "900 K": [0.49, 0.5, 0.51, null]}, "highest_power_factor_over_relaxation_time_1e10_W_per_m_K2_s": {"300 K": 2.8, "600 K": 7.6, "900 K": 13}, "doping_at_that_power_factor_per_cm3": {"300 K": 3e+19, "600 K": 8e+19, "900 K": 1e+20}, "seebeck_coefficient_at_that_power_factor_microvolt_per_K": {"300 K": -135, "600 K": -139, "900 K": -144}, "gap_of_these_bands_eV": 4.36}, "structure": {"cell": {"a": 7.091, "b": 9.601, "c": 7.678, "beta": 113.99}, "sites": [["Sr", "4e", 0, 0.3234, 0.25], ["In", "4e", 0, 0.6885, 0.25], ["Ta", "4a", 0, 0, 0], ["O", "4e", 0, 0.0516, 0.25], ["O", "8f", 0.0956, 0.196, 0.5801], ["O", "8f", 0.2068, 0.4515, 0.9198]], "relaxed_in": "r²SCAN", "starting_structure": "a guess, made by putting other elements into a known structure and scaling its cell"}, "ground_state": {"method": "r²SCAN", "program": "dft", "energy_above_hull_meV_per_atom": 105, "magnetic_order": "none"}, "notes_on_the_results": {"notes": ["The bands are r²SCAN's, corrected by a fit to HSE06's own levels at 38 k-points. Near the edges the fit misses a point that is left out of it by about 2 meV, on average.", "The bands have a gap of 4.36 eV, against a gap of 3.31 eV in r²SCAN with spin–orbit coupling.", "Within 0.3 eV of their bottom, the conduction bands have minima at Γ (one valley).", "A null Seebeck coefficient at one doping is where the Fermi level would lie over 0.5 eV beyond the gap, which wasn't calculated."]}, "run_times": {"this_property": ["r²SCAN+SOC single point with band energies, 6 runs (16 atoms, 45 k-points): from 15 s (bands at 8 k-points) to 52 s (bands at 53 k-points) on 16 vCPUs (Intel Xeon), summing to 3.5 min.", "Gaussian-process model of a hybrid's correction to the bands, 3 runs: 1 to 2 s each on 4 vCPUs (AMD EPYC), summing to 4 s.", "HSE06+SOC single point with band energies, 2 runs (16 atoms, 18 k-points, light settings): 67 s (bands at 12 k-points) and 4.4 min (bands at 18 k-points) on 16 vCPUs (Intel Xeon).", "BoltzTraP2, band interpolation and Boltzmann transport (16 atoms, 14 bands, 263 irreducible k-points): 5 s on 4 vCPUs (AMD EPYC).", "BoltzTraP2, band interpolation and search for valleys (16 atoms, 14 bands, 263 irreducible k-points): 2 s on 4 vCPUs (AMD EPYC).", "Together these used 2.4 vCPU-hours."]}}